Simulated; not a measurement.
{"step": "SiI2N(C(CH3)(NCH(CH3)2))(CH(CH3)2)* → iPr-amd* + SiI2*", "abbreviations": {"iPr-amd": "N,N'-diisopropylacetamidinate, C8H17N2"}, "face": "NiSi(111)", "about": "Part of a network of reactions for the thermal atomic layer deposition of NiSi on itself. The slab was cut from the crystal at rev-vdW-DF2's lattice (a = 5.156, b = 3.364, c = 5.600 Å), and is 8.2 Å thick, with its lowest 57% of atoms held and Ni and Si outermost. In rev-vdW-DF2 it had the lowest surface energy, by only 1 to 3%, of 39 endings of 9 low-index faces that aren't polar, each in its smallest cell, at chemical potentials midway between those of the film's equilibria with its two neighbouring solids. In rev-vdW-DF2's tests of this slab with Cl, CO and an adatom, a finer k-mesh than the energies' moved an energy of adsorption by up to 0.01 eV (0.8%), a wider cell (where the site was the same) by 0.009 eV (0.7%), and more held layers by 0.03 eV (2.3%), where the percentages are of those energies' mean size.", "method": "Plane-wave PAW DFT in our DFT code. rev-vdW-DF2 made the structures and vibrations, from starts that learned potentials proposed, and r²SCAN+rVV10, optB88-vdW and RPBE are single points on those structures. optB88-vdW is close kin to rev-vdW-DF2, so their agreement shows little, and RPBE has no dispersion, so it binds large fragments too weakly. A star marks what is adsorbed. Each fragment is alone in its cell on a clean face, where a film that grows is crowded and rough. Energies are electronic, with no zero-point energy unless they say so. The slab is Ni56Si64, with its lowest 68 atoms held, in a cell of 1.54 nm² by 27.5 Å, with a dipole correction. Its k-mesh is 2×2 shifted for structures and 3×3 shifted for energies, which are extrapolated from a Gaussian smearing of 0.2 eV. Each energy had a search for lower electronic states. rev-vdW-DF2's also tested for a magnet, and the other methods have spin only where it found one. Wavenumbers are with the slab held still, so by the reduced mass the stretch of a bond to one of its atoms is too low, by up to about half where that atom is much the lighter. Reactants and products are each at their lowest found, and apart, from runs that aren't among those timed here. Atoms count as bonded within 1.22 times the sum of their covalent radii plus 0.1 Å, and hollows of different stacking aren't told apart.", "search": "The learned potential PET-MAD began 18 scans and 40 guesses with the bonds half made, and refined the lowest, which it also tried at 24 other places. Another learned potential climbed from 32 copies of the lowest tops. DFT tried 3 of the lowest paths, and a lower one may exist. Moves between sites and conformers are taken to be faster than the step. One calculator jumped between all these structures, which is the likely cause of any warning on its trajectory's energy.", "known_errors": ["Against 15 barriers of small molecules on Ru, Rh, Ir and NiAl, derived from measurements (three are those of functionals that match molecular beams, one of them RPBE), the mean absolute error was 0.41 eV (46% of the mean size) in rev-vdW-DF2, 0.50 (55%) in r²SCAN+rVV10, 0.35 (39%) in optB88-vdW and 0.16 (18%) in RPBE. On average rev-vdW-DF2 put the 7 from the gas 0.56 eV (77%) too low, the 5 splittings on the surface 0.29 eV (31%) too low and the 3 recombinations 0.28 eV (22%) too high. In rev-vdW-DF2, 29 differences between them of over 0.2 eV (0.87 on average) were 58% off, and 86% had the right sign. So rev-vdW-DF2 missed our pass mark (0.2 eV and 25%, with differences under 50% off and 85% right in sign). RPBE met it. Trends between faces are barely tested. No measured case had a halogen, a precursor or a large ligand, or was on Mo or a silicide.", "A random 162 steps were searched again on PET-MAD alone, about three times as hard and from another seed. In rev-vdW-DF2 its top was over 0.1 eV lower (about 14% of a typical barrier) in 24, and that much higher in 11. Only 10 of the lower ones were converged saddles that lead to the products, and those were at most 0.5 eV lower.", "As a test of the program alone, VASP made r²SCAN+rVV10 single points on the same structures for 1099 steps of smaller fragments without spin. Its barriers differed from our DFT code's by a mean 0.004 eV (0.6% of their mean size), and by at most 0.03."], "outcome": "The top is a saddle that was converged on DFT's forces, with a negative curvature along its mode. DFT relaxations from its two sides gave the structures before and after it. Those could stop at 0.05 eV/Å, so either may be a shelf and no true minimum.", "top_above_the_reactants_eV": {"rev-vdW-DF2": 0.85, "r²SCAN+rVV10": 0.99, "optB88-vdW": 0.85, "RPBE": 1.01, "range": "0.16 eV, 17% of their mean size (0.14 eV without RPBE)"}, "reaction_energy_eV": {"rev-vdW-DF2": -0.68, "r²SCAN+rVV10": -1.02, "optB88-vdW": -0.59, "RPBE": -0.67, "range": "0.43 eV, 58% of their mean size (0.43 eV without RPBE)", "signs": "agree"}, "rates": {"about": "By transition-state theory, at kT/h over the highest in free energy of the top and the two sides, with no tunnelling, diffusion or count of equivalent paths. Where two fragments meet, a constant is per site, and is to be multiplied by both coverages. The adsorbate's atoms vibrate harmonically on a rigid slab, with imaginary modes and those under 50 cm⁻¹ raised to that, which understates the entropy of what is loosely bound.", "°C": [200, 300, 400], "forward": {"rev-vdW-DF2_zero_point_change_to_the_top_eV": -0.04, "rev-vdW-DF2_prefactor_over_the_top_at_300_°C_per_s": "1.2e+13", "log10_rate_constant_per_s": {"rev-vdW-DF2": [4.4, 5.9, 7.0], "r²SCAN+rVV10": [2.9, 4.8, 6.0], "optB88-vdW": [4.4, 5.9, 7.0], "RPBE": [2.7, 4.5, 5.8], "range": [1.7, 1.4, 1.2], "range_without_RPBE": [1.5, 1.1, 1.0]}}, "backward": {"rev-vdW-DF2_zero_point_change_to_the_top_eV": 0.03, "rev-vdW-DF2_prefactor_over_the_top_at_300_°C_per_s": "1.5e+13", "log10_rate_constant_per_s": {"rev-vdW-DF2": [-3.4, -0.5, 1.6], "r²SCAN+rVV10": [-8.5, -4.7, -2.0], "optB88-vdW": [-2.5, 0.3, 2.2], "RPBE": [-5.0, -1.8, 0.4], "range": [6.0, 5.0, 4.2], "range_without_RPBE": [6.0, 5.0, 4.2]}}}, "in_rev-vdW-DF2": {"apart": {"SiI2N(C(CH3)(NCH(CH3)2))(CH(CH3)2)*": "N to 1 Si; Si to 1 Ni; I to 1 Si", "iPr-amd*": "C to 1 Si; N to 1 Si (×2)", "SiI2*": "I to 1 Si; Si to 1 Ni and 3 Si"}, "along_the_path": {"before": {"eV_against_the_top_on_the_structures_mesh": -0.37, "parting_N17–Si28_Å": 1.83, "bonded": "N to 1 Si; Si to 1 Si; I to 1 Si"}, "top": {"eV_against_the_top_on_the_structures_mesh": 0.0, "parting_N17–Si28_Å": 2.41, "bonded": "N to 1 Si; N to 1 Ni; Si to 1 Si; I to 1 Si"}, "after": {"eV_against_the_top_on_the_structures_mesh": -1.91, "parting_N17–Si28_Å": 4.54, "bonded": "N to 1 Si; N to 1 Ni; Si to 1 Ni and 3 Si; I to 1 Si"}}, "at_the_top": {"bonds_to_the_slab_Å": {"N6–Si(s)": [1.86], "N17–Ni(s)": [2.18], "Si28–Si(s)": [2.39], "I30–Si(s)": [2.64]}, "own_bonds_Å": {"C1–C5": 1.5, "C5–N6": 1.34, "N6–C7": 1.5, "C7–C9": 1.54, "C7–C13": 1.53, "C5–N17": 1.36, "N17–C18": 1.51, "C18–C20": 1.53, "C18–C24": 1.54, "Si28–I29": 2.58, "Si28–I30": 2.82}, "bader_charge_e": -0.79, "bader_charges_e": {"C1": 0.02, "C5": 0.96, "N6": -1.39, "C7": 0.3, "C9": 0.01, "C13": 0.02, "N17": -1.08, "C18": 0.3, "C20": 0.01, "C24": 0.01, "Si28": 0.64, "I29": -0.41, "I30": -0.33}, "work_function_eV": {"clean": 4.92, "with_it": 4.01}, "d_band_centre_of_the_bonded_atoms_when_clean_eV": -2.01, "largest_move_of_a_slab_atom_Å": 0.26, "wavenumbers_cm-1": "173i 22 31 37 44 59 61 74 83 95 98 116 132 139 161 166 168 191 212 225 232 245 276 305 314 323 350 389 404 433 439 472 570 581 688 747 808 865 896 907 911 928 936 983 1004 1021 1094 1099 1113 1120 1137 1155 1290 1292 1296 1333 1342 1351 1355 1369 1372 1389 1415 1416 1421 1424 1429 1436 1442 1451 1459 1465 1479 2914 2916 2939 2943 2947 2951 2981 3002 3008 3009 3011 3015 3016 3026 3029 3050 3154", "structure_Å": "C1 0.00 0.00 4.13; H2 0.73 -0.61 4.68; H3 -1.00 -0.29 4.47; H4 0.16 1.04 4.40; C5 0.17 -0.25 2.66; N6 0.63 0.73 1.87; C7 1.03 2.09 2.36; H8 1.29 2.60 1.42; C9 -0.11 2.91 2.97; H10 0.08 3.98 2.74; H11 -0.19 2.83 4.06; H12 -1.08 2.66 2.52; C13 2.30 2.09 3.20; H14 2.17 1.65 4.19; H15 3.12 1.56 2.69; H16 2.62 3.14 3.34; N17 -0.05 -1.48 2.13; C18 -0.87 -2.49 2.90; H19 -0.82 -3.37 2.25; C20 -2.35 -2.10 2.99; H21 -2.91 -2.93 3.45; H22 -2.52 -1.20 3.59; H23 -2.78 -1.93 1.99; C24 -0.36 -2.94 4.28; H25 0.74 -2.93 4.35; H26 -0.76 -2.34 5.10; H27 -0.69 -3.97 4.44; Si28 2.14 -2.40 1.72; I29 3.58 -1.56 3.69; I30 1.71 -5.10 2.42; Si(s) 0.87 0.39 0.06; Ni(s) -0.34 -1.60 -0.02; Si(s) 1.98 -1.88 -0.61; Si(s) 2.05 -5.77 -0.11"}}, "notes": ["Whatever has over nine atoms other than H is in a wider cell than the rest. Each energy is taken against its own cell's clean slab.", "Past the top further bonds part, to give iPr-amd* + SiI* + I*, so the path doesn't end at the equation's products, and any backward rate follows only from detailed balance."], "notes_on_the_results": {"doubts": ["SiI2* moves an atom of the slab by 0.88 Å, so it doesn't simply lie on the face as that was cut."]}, "run_times": ["a search for a fragment's poses with the learned potential PET-MAD (150 atoms): 1,322 s on 16 vCPUs (AMD EPYC).", "a search for a step's saddles with the learned potential PET-MAD (150 atoms): 2,732 s on 16 vCPUs (AMD EPYC).", "rev-vdW-DF2 search for a saddle and its ends in our DFT code, with the learned potential PET-MAD choosing the steps (150 atoms): 2,519 s on 16 vCPUs (AMD EPYC).", "rev-vdW-DF2 relaxation of a slab in our DFT code (120 atoms): 55 s on 16 vCPUs (AMD EPYC).", "rev-vdW-DF2 single point on a slab in our DFT code, with a search for lower electronic states, 3 runs (120 to 150 atoms): 36 to 636 s each on 16 vCPUs (AMD EPYC).", "r²SCAN+rVV10 single point on a slab in our DFT code, with a search for lower electronic states, 2 runs (120 to 150 atoms): 214 to 304 s each on 16 vCPUs (AMD EPYC).", "optB88-vdW single point on a slab in our DFT code, with a search for lower electronic states, 2 runs (120 to 150 atoms): 69 to 101 s each on 16 vCPUs (AMD EPYC).", "RPBE single point on a slab in our DFT code, with a search for lower electronic states, 2 runs (120 to 150 atoms): 54 to 374 s each on 16 vCPUs (AMD EPYC, Intel Xeon).", "searches for saddles and their ends with a learned potential, and not DFT (150 atoms): 17 s on one shared H100.", "rev-vdW-DF2 force constants of an adsorbate by finite differences in our DFT code, 5 runs (150 atoms): 1,569 to 4,312 s each on 16 vCPUs (AMD EPYC, Intel Xeon)."]}